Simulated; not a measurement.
{"formula": "Tl4NpSe4", "space_group": "C2/m", "property": "orbital make-up of the electronic states", "method": {"name": "r²SCAN+rVV10, with Löwdin's projections of the states", "program": "our DFT code", "known_error": "In our tests on 61 crystals, our DFT code and VASP agreed within 0.05 eV on a centre and 1 point on a share nine times in ten, but another choice of orbitals often changes a share by 10 to 60% of itself, and typically moves a centre by 0.1 eV, or by 0.3 for an early metal's d and 0.7 for a metal's p."}, "notes": ["Our DFT code projects the states on free atoms' orbitals, made orthogonal by Löwdin's method, and our own script averages over energy, so counts and shares are approximate.", "A shell's centre is the mean energy of the middle 80% of its filled states, over all its element's atoms, and its marks are the means around their 10% and 90% points. Its count includes its share of the bonds, so a formally empty shell has one too.", "Energies are from the valence-band top, and states are counted down to −12 eV, or −17 for Tl 6s, Tl 6p, Np 6d and Se 4p. A shell may have gaps between its marks, so its centre is a mean and needn't be a level. Weight in a distant band can pull a mark far out, and the centre too.", "In reality the 5f states of Np are much changed by spin–orbit coupling and by correlation, which are left out, so their figures are only a rough guide.", "The shares of the highest filled and the lowest empty state are means over any states that are degenerate with them. Those within 0.3 eV can differ, since a flatter band nearby can outweigh that state.", "The rest of the states lies in shells that aren't named, such as most elements' outer s, or in no orbital, as between the atoms. Most metals' empty p shells aren't projected on, so their neighbours' counts and shares take in part of that weight.", "The d shell of Np is wide enough to take in part of the neighbours' states, so its weight in the filled states can be too high.", "These states are calculated without spin–orbit coupling, which would split Se 4p and Tl 6p.", "The remaining notes are on the crystal's structure and ground state.", "A partly filled 5f shell has several states in r²SCAN, and a calculation can end in one that is up to 0.1 eV per atom above the lowest, with another gap and another ranking of the magnetic orders.", "The ground state's moments on neptunium are the spins alone, without the orbital moments that spin–orbit coupling brings. The real moments on neptunium, and their order, may be quite different, or they may vanish.", "r²SCAN puts the filled 5f levels of neptunium too high and the empty ones too low, so the real gap may be much wider than r²SCAN's.", "r²SCAN+rVV10 can choose the wrong magnetic order, or give one to a crystal that really has none."], "caution": "The crystal's structure or ground state is in some doubt; see the notes after the results.", "structure": {"cell": {"a": 14.126, "b": 4.237, "c": 10.598, "beta": 121.11}, "sites": [["Tl", "4i", 0.1875, 0, 0.7579], ["Tl", "4i", 0.4213, 0, 0.5999], ["Np", "2a", 0, 0, 0], ["Se", "4i", 0.1715, 0, 0.2947], ["Se", "4i", 0.3921, 0, 0.0591]], "relaxed_in": "r²SCAN+rVV10", "starting_structure": "a calculated one from the Alexandria database"}, "values": {"filled_shells": {"Tl 6s": {"electrons_per_atom": 1.8, "centre_eV": -4.74, "lower_mark_eV": -6.5, "upper_mark_eV": -1.2}, "Tl 6p": {"electrons_per_atom": 1.1, "centre_eV": null, "lower_mark_eV": null, "upper_mark_eV": -1.2}, "Np 6d": {"electrons_per_atom": 2.2, "centre_eV": null, "lower_mark_eV": null, "upper_mark_eV": -1.4}, "Np 5f": {"electrons_per_atom": 3.9, "centre_eV": -1.14, "lower_mark_eV": -2.0, "upper_mark_eV": -0.6}, "Se 4p": {"electrons_per_atom": 4.4, "centre_eV": -2.19, "lower_mark_eV": -4.6, "upper_mark_eV": -1.0}}, "shares_within_0.3_eV_of_the_valence_band_top_percent": {"Se 4p": 51, "Tl 6s": 20, "Np 5f": 17, "Tl 6p": 8, "Np 6d": 2, "the rest": 2}, "shares_within_0.3_eV_of_the_conduction_band_bottom_percent": {"Np 5f": 81, "Se 4p": 10, "Tl 6p": 4, "Np 6d": 2, "Tl 6s": 1, "the rest": 2}, "shares_of_the_highest_filled_state_percent": {"Se 4p": 53, "Tl 6s": 19, "Np 5f": 17, "Tl 6p": 9, "the rest": 3}, "shares_of_the_lowest_empty_state_percent": {"Np 5f": 85, "Tl 6p": 6, "Se 4p": 4, "Np 6d": 3, "the rest": 1}, "other_spins_edge_below_the_valence_band_top_eV": 0.26, "other_spins_edge_above_the_conduction_band_bottom_eV": 0.7, "top_and_bottom_have_opposite_spins": false}, "ground_state": {"method": "r²SCAN+rVV10", "program": "our DFT code", "energy_above_hull_meV_per_atom": 0, "magnetic_order": "ferromagnetic", "kind_of_order_is_decided_in_this_method": false}, "notes_on_the_results": {"notes": ["Part of Tl 6p lies far down, among the s bands, which pull its lower mark down to −12.2 eV, and can pull its centre too, which comes out at −3.87 eV, so neither is given as a value.", "Part of Np 6d lies far down, among the s bands, which pull its lower mark down to −12.6 eV, and can pull its centre too, which comes out at −4.01 eV, so neither is given as a value.", "The remaining notes are on the crystal's structure and ground state.", "The magnetic order is undecided, since the lowest states are too close to rank with confidence.", "The gap depends on the order: in r²SCAN+rVV10 and on the same k-points, another state, with opposed spins and no net moment, has a gap that is 0.08 eV wider."]}, "run_times": {"this_property": ["Our DFT code, r²SCAN+rVV10 single point with density of states (9 atoms, 8×8×8 k-mesh, 14×14×14 k-mesh for the density of states, spin-polarised): 7.2 min on 16 vCPUs (Intel Xeon)."]}}